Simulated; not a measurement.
{"formula": "CaLaCoO4", "space_group": "I4mm", "property": "orbital make-up of the electronic states", "method": {"name": "r²SCAN+U (U = 2.3 eV on Co), with Löwdin's projections of the states", "program": "our DFT code", "known_error": "In our tests on eleven compounds of Cr to Ni, VASP's U, which acts on other orbitals than our DFT code's, gave the d states 1 to 9 points more of the valence edge, in one made the lowest empty state another band's, and moved the d states' centre up by up to 0.4 eV and the anion's p down by up to 0.6 in the five where those were compared, while another choice of orbitals often changes a share by 10 to 60% of itself."}, "notes": ["Our DFT code projects the states on free atoms' orbitals, made orthogonal by Löwdin's method, and our own script averages over energy, so counts and shares are approximate.", "A shell's centre is the mean energy of the middle 80% of its filled states, over all its element's atoms, and its marks are the means around their 10% and 90% points. Its count includes its share of the bonds, so a formally empty shell has one too.", "What a shell has below the lowest energy that is counted, as in the 2s bands of N, O and F, is left out, so its count can be short.", "Energies are from the valence-band top, and states are counted down to −12 eV. A shell may have gaps between its marks, so its centre is a mean and needn't be a level. Weight in a distant band can pull a mark far out, and the centre too.", "The U lowers the filled states of the shell that it acts on and raises the empty ones, so these figures depend on its size.", "The shares of the highest filled and the lowest empty state are means over any states that are degenerate with them. Those within 0.3 eV can differ, since a flatter band nearby can outweigh that state.", "The rest of the states lies in shells that aren't named, such as most elements' outer s, or in no orbital, as between the atoms. Most metals' empty p shells aren't projected on, so their neighbours' counts and shares take in part of that weight.", "The empty d shell of Ca is projected on for the shares, and not for the counts.", "The d shells of Ca and La are wide enough to take in part of the neighbours' states, so their weight in the filled states can be too high.", "The f shell of La is empty in the free atom, so its count is mixed in from other states, and its weight in the filled states depends much on the projection.", "The remaining notes are on the crystal's structure and ground state.", "In a compound of low-spin Fe, Co or Ni without moments, the gap in r²SCAN+U can be too wide as well as too narrow."], "values": {"filled_shells": {"La 5d": {"electrons_per_atom": 1.2, "centre_eV": -2.71, "lower_mark_eV": -4.7, "upper_mark_eV": -0.9}, "La 4f": {"electrons_per_atom": 0.2, "centre_eV": -1.81, "lower_mark_eV": -4.2, "upper_mark_eV": -0.5}, "Co 3d": {"electrons_per_atom": 7.1, "centre_eV": -2.38, "lower_mark_eV": -4.6, "upper_mark_eV": -0.2}, "O 2p": {"electrons_per_atom": 5.0, "centre_eV": -2.37, "lower_mark_eV": -4.7, "upper_mark_eV": -0.6}}, "shares_within_0.3_eV_of_the_valence_band_top_percent": {"Co 3d": 47, "O 2p": 47, "Ca 3d": 2, "La 5d": 1, "La 4f": 1, "the rest": 2}, "shares_within_0.3_eV_of_the_conduction_band_bottom_percent": {"Co 3d": 87, "O 2p": 6, "Ca 3d": 1, "the rest": 6}, "shares_of_the_highest_filled_state_percent": {"Co 3d": 50, "O 2p": 46, "the rest": 2}, "shares_of_the_lowest_empty_state_percent": {"Co 3d": 92, "Ca 3d": 1, "O 2p": 1, "the rest": 6}}, "structure": {"cell": {"a": 3.758, "c": 12.005}, "sites": [["Ca", "2a", 0, 0, 0], ["La", "2a", 0, 0, 0.2791], ["Co", "2a", 0, 0, 0.6307], ["O", "2a", 0, 0, 0.4728], ["O", "2a", 0, 0, 0.8031], ["O", "4b", 0, 0.5, 0.1372]], "relaxed_in": "r²SCAN+U (U = 2.3 eV on Co)", "starting_structure": "a calculated one from the Alexandria database"}, "ground_state": {"method": "r²SCAN+U", "program": "our DFT code", "energy_above_hull_meV_per_atom": 27, "magnetic_order": "none"}, "run_times": {"this_property": ["Our DFT code, r²SCAN+U single point with density of states, 2 runs (7 atoms, 7×7×7 k-mesh, 16×16×16 k-mesh for the density of states): 17 to 18 s each on 16 vCPUs (AMD EPYC).", "Of these, the runs added for the analysis of the shells (methods run: r²SCAN+U) used 4.5 vCPU-minutes.", "Of these, the runs added for the analysis of the band edges (methods run: r²SCAN+U) used 4.8 vCPU-minutes.", "A calculation may also rest on runs that weren't added for it."]}}